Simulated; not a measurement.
{"material": "amorphous Al₄₉Y₂₄Hf₁₈Zr₉ oxide", "family": "amorphous high-κ oxides", "design": {"base": "Al", "second": "Hf", "second_percent": 18, "third": "Y", "third_percent": 24, "fourth": "Zr", "fourth_percent": 9, "nitrogen": 0}, "nominal_atomic_percent": {"Al": 18.6, "Hf": 6.83, "O": 62.05, "Y": 9.11, "Zr": 3.42}, "method": "One cell of this glass, which learned potentials quenched from the melt and DFT then relaxed. One cell's values scatter about the glass's. Springs kept the hot anions from pairing. So fast a quench leaves more disorder than a real glass has, and the composition may really crystallise or unmix. VASP then calculated the cells in r²SCAN+rVV10 at one k-point, without spin. A cell counts as relaxed if no force is over 0.15 eV/Å. A learned potential proposes how the ions follow a strain or a field, and directions in which it slides are pinned. That can leave one cell's modulus a fifth too high. The moduli are Voigt's averages, an upper bound. Neighbours are counted within 1.32 times the cation's usual distance to its three nearest anions, and their means are over the cations. The mean bond length averages each kind of bond's median. The formation energy is from the elements' crystals and molecules, whose runs had their own cutoff and k-meshes, with no correction. The electrons' responses are plain r²SCAN's. The spectrum is of independent electrons on a finer mesh, with the empty bands raised by HSE06's shift. Tauc's line is fitted where α is 30,000 to 200,000 per cm, and no gap is given where it ends well below the cells' lowest transitions. The index is at 633 nm, from ε∞ in a finite field, with that spectrum's dispersion.", "check_against_measurements": {"summary": "Against measurements on dense films and bulk glasses of oxides and oxynitrides, this method's mean error, and its root-mean-square error in a change, were: density 1% low and 5% (45 cases); Young's modulus 18% low and 21% (29 cases); index 1% high and 3% (34 cases); dielectric constant κ 3% low and 37% (76 cases); Tauc gap 13% low and 23% (31 cases, and 1 with no value). Over amorphous materials of all sorts, they were 1% high and 2% for 50 bond lengths, and 1% high and 13% for 53 coordination numbers. No formation energy or thermal conductivity was compared.", "properties": {"density": {"bar": "met", "least_change_taken_as_resolved": "12%"}, "Young's modulus": {"bar": "missed, with an error in a change of 21% (23% among films), against a bar of 11% and 64% for predicting no change", "least_change_taken_as_resolved": "26%"}, "refractive index": {"bar": "missed, with an error in a change of 4.1% among films, against a bar of 3.5% and 19% for predicting no change", "least_change_taken_as_resolved": "7%"}, "dielectric constant κ": {"bar": "missed, with an error in a change of 37% (45% among films), against a bar of 15% and 90% for predicting no change", "least_change_taken_as_resolved": "57%"}, "Tauc gap": {"bar": "missed, with an error in a change of 23%, against a bar of 9% and 39% for predicting no change", "least_change_taken_as_resolved": "26%"}, "mean bond length": {"bar": "missed, with an error in a change of 2.7% among films, against a bar of 2% and 22% for predicting no change", "least_change_taken_as_resolved": "4%"}, "mean coordination number": {"bar": "missed, with an error in a change of 13% (15% among films), against a bar of 10% and 69% for predicting no change", "least_change_taken_as_resolved": "17%"}}}, "atoms_in_the_cell": {"Al": 19, "Hf": 6, "O": 62, "Y": 9, "Zr": 4}, "density_g_per_cm3": 4.886, "youngs_modulus_gpa": 116.307, "mean_coordination": 5.211, "mean_bond_length_angstrom": 2.032, "formation_energy_ev_per_atom": -3.488, "bulk_modulus_gpa": 92.713, "shear_modulus_gpa": 45.048, "failures": [], "structure_from_the_learned_potential": {"cubic_cell_side_angstrom": 10.841, "positions_angstrom": {"Al": [[8.216, 7.797, 8.005], [2.765, 8.63, 8.385], [8.252, 3.557, 7.612], [1.103, 10.358, 6.368], [5.381, 7.994, 6.664], [9.564, 9.684, 2.868], [5.974, 7.192, 3.62], [10.029, 10.127, 0.062], [0.228, 7.442, 9.79], [3.264, 1.916, 6.521], [10.103, 1.956, 10.629], [3.227, 0.864, 4.022], [1.593, 8.994, 3.748], [4.064, 2.556, 1.217], [9.744, 0.806, 8.225], [5.92, 5.498, 8.1], [5.615, 9.328, 9.303], [1.374, 0.309, 1.93], [8.714, 7.17, 4.729]], "Hf": [[1.744, 4.156, 0.357], [7.279, 8.307, 0.45], [10.537, 6.38, 2.48], [6.243, 1.328, 3.558], [0.596, 3.612, 7.827], [9.343, 1.464, 5.374]], "O": [[6.567, 3.296, 3.655], [2.965, 9.98, 3.298], [9.103, 0.348, 9.816], [1.168, 4.872, 2.368], [5.149, 2.557, 6.64], [0.24, 1.738, 9.01], [10.722, 6.445, 0.394], [4.905, 5.334, 6.699], [0.033, 0.697, 0.768], [3.772, 7.699, 7.316], [7.439, 6.319, 0.265], [8.18, 3.982, 5.932], [2.635, 10.761, 0.781], [9.744, 7.133, 8.628], [4.402, 1.546, 2.61], [10.001, 5.909, 4.569], [1.675, 9.901, 7.926], [6.097, 8.13, 2.117], [10.285, 0.032, 6.751], [7.317, 1.056, 5.32], [0.184, 2.598, 6.159], [8.853, 7.884, 6.308], [4.625, 5.194, 9.339], [5.465, 7.819, 10.328], [5.742, 9.555, 7.508], [3.432, 7.118, 1.208], [0.468, 9.757, 2.596], [3.277, 2.612, 4.844], [6.047, 10.146, 0.043], [3.766, 0.983, 7.993], [1.587, 7.313, 8.623], [6.895, 4.137, 8.549], [1.74, 1.601, 3.038], [1.59, 4.771, 9.391], [8.466, 2.646, 10.775], [0.971, 5.256, 6.751], [5.538, 8.109, 4.985], [3.58, 4.288, 1.488], [10.818, 3.424, 0.387], [5.522, 2.59, 0.222], [9.326, 8.0, 3.3], [2.237, 0.616, 5.664], [7.65, 8.842, 9.306], [6.651, 7.015, 7.637], [7.356, 6.244, 4.196], [9.743, 2.841, 3.911], [0.35, 9.107, 10.237], [8.572, 1.82, 7.443], [1.016, 8.876, 5.411], [2.676, 3.27, 7.568], [9.361, 0.019, 4.074], [8.879, 9.474, 1.204], [9.097, 5.06, 2.148], [1.452, 7.333, 3.213], [4.969, 5.825, 3.137], [2.853, 2.486, 10.692], [2.795, 5.105, 4.634], [6.284, 1.154, 8.835], [7.169, 0.808, 1.952], [4.869, 0.469, 4.937], [3.754, 9.482, 9.567], [9.624, 4.184, 8.543]], "Y": [[4.115, 9.207, 1.098], [2.271, 0.46, 9.57], [0.129, 7.169, 6.646], [2.954, 5.614, 7.738], [5.173, 5.929, 0.55], [1.204, 3.386, 4.291], [4.789, 2.846, 8.895], [9.014, 4.831, 10.693], [4.834, 4.196, 4.922]], "Zr": [[5.924, 0.687, 6.784], [8.371, 4.306, 3.981], [2.921, 5.948, 2.861], [7.009, 1.219, 10.805]]}}, "structure_relaxed_by_dft": {"cubic_cell_side_angstrom": 10.833, "positions_angstrom": {"Al": [[8.214, 7.791, 8.009], [2.762, 8.631, 8.36], [8.238, 3.538, 7.607], [1.092, 10.362, 6.353], [5.386, 7.991, 6.659], [9.556, 9.684, 2.873], [5.981, 7.19, 3.614], [10.01, 10.114, 0.063], [0.235, 7.433, 9.779], [3.278, 1.913, 6.497], [10.09, 1.953, 10.62], [3.224, 0.866, 4.013], [1.594, 8.986, 3.743], [4.052, 2.55, 1.22], [9.724, 0.791, 8.222], [5.919, 5.5, 8.103], [5.605, 9.331, 9.3], [1.362, 0.319, 1.919], [8.71, 7.161, 4.725]], "Hf": [[1.743, 4.173, 0.36], [7.264, 8.302, 0.452], [10.536, 6.374, 2.483], [6.232, 1.314, 3.564], [0.601, 3.608, 7.835], [9.321, 1.479, 5.384]], "O": [[6.568, 3.283, 3.637], [2.971, 9.966, 3.293], [9.086, 0.351, 9.818], [1.169, 4.867, 2.368], [5.155, 2.575, 6.641], [0.229, 1.73, 9.004], [10.732, 6.438, 0.398], [4.925, 5.348, 6.687], [0.011, 0.697, 0.778], [3.766, 7.707, 7.283], [7.429, 6.31, 0.276], [8.194, 3.908, 5.91], [2.626, 10.775, 0.769], [9.736, 7.113, 8.63], [4.4, 1.527, 2.604], [9.993, 5.897, 4.555], [1.676, 9.908, 7.907], [6.082, 8.135, 2.118], [10.265, 0.031, 6.745], [7.302, 1.042, 5.308], [0.175, 2.586, 6.17], [8.841, 7.868, 6.31], [4.615, 5.19, 9.322], [5.457, 7.815, 10.318], [5.751, 9.544, 7.511], [3.411, 7.107, 1.21], [0.47, 9.755, 2.596], [3.287, 2.623, 4.827], [6.036, 10.138, 0.051], [3.783, 0.974, 7.963], [1.586, 7.312, 8.601], [6.89, 4.135, 8.546], [1.741, 1.609, 3.025], [1.589, 4.778, 9.374], [8.456, 2.648, 10.767], [0.954, 5.24, 6.731], [5.568, 8.114, 4.981], [3.577, 4.279, 1.507], [10.821, 3.418, 0.369], [5.513, 2.593, 0.232], [9.327, 7.996, 3.305], [2.217, 0.635, 5.644], [7.659, 8.839, 9.312], [6.646, 7.021, 7.646], [7.354, 6.227, 4.192], [9.747, 2.837, 3.9], [0.343, 9.1, 10.224], [8.538, 1.796, 7.45], [1.014, 8.874, 5.405], [2.67, 3.256, 7.558], [9.368, 0.033, 4.076], [8.874, 9.449, 1.208], [9.097, 5.05, 2.133], [1.449, 7.326, 3.217], [4.973, 5.829, 3.129], [2.852, 2.503, 10.671], [2.806, 5.123, 4.667], [6.273, 1.143, 8.849], [7.174, 0.781, 1.966], [4.844, 0.487, 4.957], [3.744, 9.474, 9.554], [9.61, 4.165, 8.532]], "Y": [[4.092, 9.202, 1.104], [2.272, 0.475, 9.546], [0.13, 7.162, 6.635], [2.954, 5.606, 7.687], [5.163, 5.923, 0.546], [1.201, 3.388, 4.315], [4.772, 2.849, 8.898], [9.004, 4.828, 10.679], [4.853, 4.197, 4.92]], "Zr": [[5.924, 0.696, 6.799], [8.372, 4.293, 3.951], [2.923, 5.938, 2.874], [6.999, 1.215, 10.811]]}}, "run_times": ["melt and quench on the learned potential PET-MAD-S 1.6 (with VASP's single points, to correct its pressure), 6 runs (100 to 103 atoms): 3,064 to 7,399 s each on 4 vCPUs (AMD EPYC, Intel Xeon).", "r²SCAN+rVV10 relaxation in VASP, 6 runs (100 to 103 atoms): 289 to 721 s each on 16 vCPUs (AMD EPYC, Intel Xeon).", "r²SCAN response to a field in VASP, 4 runs (100 to 103 atoms): 1,046 to 1,755 s each on 16 vCPUs (AMD EPYC, Intel Xeon).", "r²SCAN+rVV10 force constants in VASP, 4 runs (100 to 103 atoms): 449 to 760 s each on 16 vCPUs (AMD EPYC, Intel Xeon).", "r²SCAN+rVV10 elastic constants in VASP, 6 runs (100 to 103 atoms): 682 to 1,017 s each on 16 vCPUs (AMD EPYC, Intel Xeon).", "HSE06 levels in VASP, 4 runs (100 to 103 atoms): 154 to 304 s each on 16 vCPUs (AMD EPYC, Intel Xeon).", "r²SCAN optical spectrum in VASP, 4 runs (100 to 103 atoms): 478 to 878 s each on 16 vCPUs (AMD EPYC, Intel Xeon)."]}